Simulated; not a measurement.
{"formula": "SrHg2Sn2", "space_group": "C2/m", "property": "Bader charges", "method": {"name": "r²SCAN, with Bader's analysis of the density", "program": "our DFT code", "known_error": "In our tests on over 100 crystals, our DFT code's and VASP's mean charges of an element differed by 0.01 e in the median, and by about 0.3 e at most, in perchlorates, where our DFT code's match a calculation with all the electrons."}, "notes": ["Sites are numbered by element in the order of the structure's list, and are given only where an element's atoms differ by 0.05 e or more.", "A Bader charge is not an oxidation state: in a salt it's usually smaller, and in an alloy it also counts how the atoms share the space.", "Our own script averages the atoms' charges, and gives any maximum of the density on a bond between two like atoms of a non-metal or metalloid to those atoms.", "Electrons between the atoms, as in an electride, count as an atom's unless the density has a maximum there.", "The values leave out spin–orbit coupling."], "caution": "The crystal's structure or ground state is in some doubt; see the notes after the results.", "values": {"mean_charges_e": {"Sr": 1.43, "Hg": -0.55, "Sn": -0.16}, "charges_of_unlike_sites_e": {"Sn1": -0.07, "Sn2": -0.25}, "mean_basin_volumes_Å3": {"Sr": 20.9, "Hg": 30.5, "Sn": 29.9}}, "structure": {"cell": {"a": 12.843, "b": 4.949, "c": 10.102, "beta": 118.07}, "sites": [["Sr", "4i", 0.1753, 0, 0.2154], ["Hg", "4i", 0.1554, 0, 0.8563], ["Hg", "4i", 0.3909, 0, 0.5923], ["Sn", "4i", 0.1253, 0, 0.5565], ["Sn", "4i", 0.4381, 0, 0.0901]], "relaxed_in": "r²SCAN", "starting_structure": "a calculated one from the Materials Project"}, "ground_state": {"method": "r²SCAN", "program": "our DFT code", "energy_above_hull_meV_per_atom": 0, "magnetic_order": "none"}, "notes_on_the_results": {"notes": ["The remaining notes are on the crystal's structure and ground state.", "Learned potentials relaxed some other structures of this formula and put them higher, and DFT didn't calculate them, so one may still be lower."]}, "run_times": {"this_property": ["Our DFT code, r²SCAN single point with Bader charges (10 atoms, 375 k-points): 19 s on 16 vCPUs (AMD EPYC)."]}}